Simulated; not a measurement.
{"formula": "MoFeGaC", "space_group": "P-3m1", "property": "relaxed structure and formation energy", "method": {"name": "r²SCAN", "program": "dft", "known_error": "On magnetic metals in our tests, it missed measured formation enthalpies by 0.08 eV per atom and volumes by 2% on average. Its competing phases and elements may have used any of our builds. Put on one zero, their energies agreed within 0.13 meV per atom in nine of ten, but about one magnetic run in fifty ended in another state."}, "notes": ["A learned potential took the relaxation's first steps, and DFT finished it. No distortion of lower symmetry was looked for, except any that an order of spins or orbitals brings, so the crystal may be unstable against one.", "The hull is built from a list of measured and predicted phases of these elements, in the same method. Most of those were relaxed by a learned potential and then loosely by DFT, which in a few left the potential's cell as it was.", "In our tests the cohesive energies of 22 transition metals missed by 0.4 eV per atom on average, and a compound carries its elements' errors in proportion.", "The states at the Fermi level are averaged over about 0.1 eV.", "A label such as C1 counts that element's sites, in the structure's order.", "Our list of phases has no other structure of this formula, so none was compared.", "r²SCAN puts the magnetic metals Cr, Fe and Co too low in energy beside many of their compounds, so one that has been made can seem unstable, most of all where that element is among its competing phases. In our tests, the formation energies of CoSb, Co₂P, Zr₂Co, HfCo₂, FeGe, FeSi and Cr₃Si lay about 0.1 to 0.2 eV per atom above measured ones, but those of Pt's alloys with Cr or Fe (CrPt₃, FePt, FePt₃ and Fe₃Pt) lay about as far below.", "A non-collinear magnetic order, of which none was calculated, may be lower.", "r²SCAN can give a metal moments that are too large, or that the real one lacks, and can choose the wrong order."], "caution": "Some of these results are doubtful; see the notes after them.", "values": {"formation_energy_eV_per_atom": 0.02, "energy_above_hull_meV_per_atom": 165, "cohesive_energy_eV_per_atom": 5.17, "band_gap_eV": 0.0, "states_at_fermi_level_per_eV_per_atom": 0.44, "unenhanced_sommerfeld_coefficient_mJ_per_K2_per_mol_of_atoms": 1.03, "density_g_per_cm3": 8.1, "volume_Å3_per_atom": 11.96, "magnetic_order": "antiferromagnetic", "kind_of_order_is_decided_in_this_method": true, "net_moment_μB_per_formula_unit": 0.0, "dimensions_of_bonding": 3, "is_polar": false, "nearest_neighbours_Å": {"Fe–C": 1.96, "Mo–C": 2.11, "Fe–Ga": 2.6}, "neighbours": {"Mo": "3 C at 2.11 Å, 3 Ga at 2.74 Å and 9 Mo (6 at 2.96 and 3 at 3.00 Å)", "Fe": "3 C at 1.96 Å, 3 Fe at 2.58 Å and 3 Ga at 2.60 Å", "Ga": "3 Fe at 2.60 Å, 3 Mo at 2.74 Å and 6 Ga at 2.96 Å", "C1": "6 Mo at 2.11 Å [CMo₆ octahedron]", "C2": "6 Fe at 1.96 Å [CFe₆ octahedron, angles 82 to 98°]"}, "lowest_mixture_of_other_formulas": [{"formula": "MoC", "space_group": "P-6m2", "share_of_atoms": 0.417, "formation_energy_eV_per_atom": -0.159, "structure_is_from": "the Materials Project"}, {"formula": "Fe3Ga", "space_group": "Pm-3m", "share_of_atoms": 0.333, "formation_energy_eV_per_atom": -0.126, "structure_is_from": "the Materials Project"}, {"formula": "MoGa4", "space_group": "Im-3m", "share_of_atoms": 0.208, "formation_energy_eV_per_atom": -0.175, "structure_is_by_analogy": true}, {"formula": "C", "share_of_atoms": 0.042}], "energy_above_that_mixture_meV_per_atom": 165}, "structure": {"cell": {"a": 2.962, "c": 12.594}, "sites": [["Mo", "2d", "1/3", "2/3", 0.0978], ["Fe", "2d", "1/3", "2/3", 0.4232], ["Ga", "2d", "1/3", "2/3", 0.7324], ["C", "1a", 0, 0, 0], ["C", "1b", 0, 0, 0.5]], "relaxed_in": "r²SCAN", "before_relaxation": {"source": "a calculated one from the Open Quantum Materials Database", "space_group": "P-3m1", "cell": {"a": 2.981, "c": 12.597}, "sites": [["Mo", "2d", "1/3", "2/3", 0.0977], ["Fe", "2d", "1/3", "2/3", 0.4267], ["Ga", "2d", "1/3", "2/3", 0.7298], ["C", "1a", 0, 0, 0], ["C", "1b", 0, 0, 0.5]]}}, "notes_on_the_results": {"notes": ["Through its 3 C, Mo shares edges with 3 Mo, and corners with 9 Mo (Mo–C–Mo 89 to 180°). Through its 3 C, Fe shares edges with 3 Fe, and corners with 9 Fe (Fe–C–Fe 98 to 180°). That count leaves out Ga.", "The formation energy is relative to bcc Mo, ferromagnetic bcc Fe, α-Ga and graphite.", "In its magnetic order, a distortion strains the crystal by up to 0.2% and shifts atoms by up to 0.02 Å, which is averaged out in the structure that is given."]}, "run_times": {"relaxation_and_ground_state": ["The learned potential PET-OMat, first guess at the structure, which DFT may not use (8 atoms): 9 s on 4 vCPUs (Intel Xeon).", "r²SCAN single point, 12 runs (8 atoms): from 7 s (432 k-points, light settings) to 41 s (972 k-points, spin-polarised) on 4 vCPUs (Intel Xeon), summing to 3.5 min.", "r²SCAN single point, 18 runs (spin-polarised): from 8 s (16 atoms, 225 k-points, light settings) to 74 s (32 atoms, 288 k-points) on 16 vCPUs, summing to 9.4 min.", "r²SCAN relaxation, 11 runs (spin-polarised): from 10 s (8 atoms, 441 k-points, 5 steps) to 3.1 min (32 atoms, 288 k-points, 4 steps) on 16 vCPUs, summing to 16 min.", "r²SCAN single point with band energies (32 atoms, 288 k-points, bands at 176 k-points, spin-polarised): 5.2 min on 16 vCPUs (Intel Xeon).", "Together these used 8.3 vCPU-hours."]}}